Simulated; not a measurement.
{"formula": "KNa2CuF8", "space_group": "P-1", "property": "band gap", "method": {"name": "HSE06, without phonons or spin–orbit coupling", "program": "dft", "known_error": "In our tests on 44 magnetic insulators of 3d metals, HSE06 missed the measured gap, mostly an edge of absorption, by 0.7 eV on average, and was usually too wide."}, "notes": ["Whether the gap is direct is judged in the zone of the magnetic cell, which is twice as large as the crystal's primitive cell and folds its bands.", "HSE06 can hold up moments and open a false gap in a compound of more than divalent copper that is really a metal.", "The remaining notes are on the crystal's structure and ground state.", "r²SCAN can choose the wrong magnetic order, or give one to a crystal that really has none."], "values": {"band_gap_eV": 1.98, "gap_type": "indirect, but nearly direct", "least_direct_gap_eV": 1.99, "sizes_of_the_largest_moments_within_atomic_spheres_μB": {"Cu": 0.55, "F": 0.48}}, "structure": {"cell": {"a": 4.602, "b": 5.182, "c": 7.021, "alpha": 87.85, "beta": 70.61, "gamma": 82.38}, "sites": [["K", "1a", 0, 0, 0], ["Na", "2i", 0.3625, 0.4687, 0.3079], ["Cu", "1b", 0, 0, 0.5], ["F", "2i", 0.124, 0.2424, 0.613], ["F", "2i", 0.2132, 0.7284, 0.6087], ["F", "2i", 0.2866, 0.4923, 1.0006], ["F", "2i", 0.3322, 0.0053, 0.2721]], "relaxed_in": "r²SCAN", "starting_structure": "a calculated one from the Alexandria database"}, "ground_state": {"method": "r²SCAN", "program": "dft", "energy_above_hull_meV_per_atom": 46, "band_gap_eV": 0.47, "magnetic_order": "antiferromagnetic"}, "run_times": {"this_property": ["HSE06 single point with band energies (24 atoms, 24 k-points, bands at 5 k-points, spin-polarised): 93 s on 16 vCPUs (Intel Xeon)."]}}